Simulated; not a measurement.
{"formula": "Rb2MgGeCl6", "space_group": "Fm-3m", "property": "electric field gradients and quadrupole couplings", "method": {"name": "r²SCAN+rVV10", "program": "dft", "known_error": "In our tests on 74 crystals, 83 quadrupole couplings of various elements lay typically 10% from the measured ones, and within 25% four times in five, though small ones can be far off."}, "notes": ["The gradients are for atoms at rest. Vzz is the tensor's principal value of largest size. A coupling is the size of eQVzz/h, for the isotope's tabulated quadrupole moment Q (Stone, IAEA, INDC(NDS)-0833, 2021).", "The remaining notes are on the crystal's structure and ground state.", "The gap of a halide in r²SCAN+rVV10 is typically 25 to 35% too narrow, by our tests."], "structure": {"cell": {"a": 10.194}, "sites": [["Rb", "8c", 0.25, 0.25, 0.25], ["Mg", "4a", 0, 0, 0], ["Ge", "4b", 0.5, 0.5, 0.5], ["Cl", "24e", 0.2434, 0, 0]], "relaxed_in": "r²SCAN+rVV10", "starting_structure": "a calculated one from the Alexandria database"}, "values": {"sites": {"Rb": {"Vzz_1e21_V_per_m2": 0.0}, "Mg": {"Vzz_1e21_V_per_m2": 0.0}, "Ge": {"Vzz_1e21_V_per_m2": 0.0}, "Cl": {"Vzz_1e21_V_per_m2": 9.81, "asymmetry": 0.0, "Vzz_axis": "along ⟨100⟩ (along its bonds to Ge and Mg)", "isotope": "35Cl", "quadrupole_coupling_size_MHz": 19.4, "highest_NQR_line_MHz": 9.69}}}, "ground_state": {"method": "r²SCAN+rVV10", "program": "dft", "energy_above_hull_meV_per_atom": 41, "magnetic_order": "none"}, "notes_on_the_results": {"notes": ["Among the atoms of Cl, Vzz lies along 3 different directions.", "By Löwdin's projections, Cl's p orbital along the axis of Vzz holds 1.76 electrons, and the two across it 1.95 each on average. These counts move charge from anions to cations, so they compare only between sites with like neighbours, and to about 0.03 electron. In our tests an imbalance of under 0.2 electron followed the gradient poorly."]}, "run_times": {"this_property": ["r²SCAN+rVV10 single point with electric field gradients (10 atoms, 5×5×5 k-mesh): 18 s on 4 vCPUs (Intel Xeon).", "r²SCAN+rVV10 single point (10 atoms, 5×5×5 k-mesh): 16 s on 4 vCPUs (Intel Xeon).", "Together these used 2.3 vCPU-minutes."]}}